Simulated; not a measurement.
{"formula": "InGaP2", "space_group": "I-42d", "property": "Pockels effect", "method": {"name": "r²SCAN perturbation theory for χ⁽²⁾, the Raman tensors, the Born charges and the vibrations at Γ, in a clamped cell at 0 K and at low optical frequency", "program": "The DFT code, with our own scripts for combining those by Veithen, Gonze and Ghosez's formula", "known_error": "In our tests on ten bulk crystals with gaps over 1.5 eV in r²SCAN, a main entry was typically 16% from the measured one and 0.6 to 1.3 times it, but three or four times off against films of AlN and GaN, and other entries were rougher."}, "notes": ["r is in Voigt's notation, with x, y and z along a, b and c. Symmetry gives the entries that aren't listed, and all change sign in the inverted crystal.", "Each largest value is over all polarisations of the light and directions of the field. The field's sense, which isn't given, is the one that makes r positive, and its parts' signs follow that.", "A field E changes the refractive index n by −n³rE/2.", "The remaining notes are on the crystal's structure and ground state.", "The gap in r²SCAN is typically 20 to 30% too narrow, by our tests."], "caution": "The crystal's structure or ground state is in some doubt; see the notes after the results.", "structure": {"cell": {"a": 5.69, "c": 11.279}, "sites": [["In", "4a", 0, 0, 0], ["Ga", "4b", 0, 0, 0.5], ["P", "8d", 0.2771, 0.25, 0.125]], "relaxed_in": "r²SCAN", "starting_structure": "a calculated one from the Alexandria database"}, "values": {"largest_r_pm_per_V": 2.3, "largest_n3r_pm_per_V": 68.4, "largest_n3r_over_the_permittivity_along_the_field_pm_per_V": 5.61, "of_the_largest_r": {"light_polarised": "at θ = 55° from z and φ = 45° from x", "field": "at θ = 53° from z and φ = 45° from x", "electrons_part_pm_per_V": 2.96, "ions_part_pm_per_V": -0.66, "clamped_permittivity_along_the_field": 12.2, "vibrations_that_give_most": [{"frequency_cm-1": 318, "part_pm_per_V": -0.28, "kinetic_energy": "78% on P and 12% on In"}, {"frequency_cm-1": 331, "part_pm_per_V": -0.22, "kinetic_energy": "77% on P and 17% on Ga"}, {"frequency_cm-1": 317, "part_pm_per_V": -0.21, "kinetic_energy": "83% on P and 14% on In"}]}, "r_pm_per_V": {"r63": -2.02, "r41": -1.97}, "electrons_parts_pm_per_V": {"r63": -2.53, "r41": -2.57}, "ions_parts_pm_per_V": {"r63": 0.51, "r41": 0.6}, "refractive_indices_for_light_polarised": {"across c": 3.107, "along c": 3.083}}, "ground_state": {"method": "r²SCAN", "program": "dft", "energy_above_hull_meV_per_atom": 12, "magnetic_order": "none"}, "notes_on_the_results": {"notes": ["The electrons' response keeps r²SCAN's own gap, which is about 1.6 eV on its k-mesh, though a mesh can miss the band edges. The cell is clamped, as above its acoustic resonances, so the part that a piezoelectric strain adds is left out.", "The product n³r is largest for about the same light and field as r.", "The ratio of n³r to the clamped permittivity along the field is largest for about the same light and field as r.", "The remaining notes are on the crystal's structure and ground state.", "Learned potentials relaxed some other structures of this formula and put them higher, and DFT didn't calculate them, so one may still be lower."]}, "run_times": {"this_property": ["r²SCAN DFPT Raman tensors and χ⁽²⁾ with their ground state (8 atoms, 4×4×4 k-mesh, 11×11×11 k-mesh for the density and further k-points of its own for the field's response): 4.1 min on 16 vCPUs (AMD EPYC).", "r²SCAN DFPT Γ-point phonons, permittivity and Born charges with their ground state (8 atoms, 75 k-points, 8×8×8 k-mesh for the density and further k-points of its own for the field's response): 34 s on 16 vCPUs (AMD EPYC).", "Together these used 74 vCPU-minutes."]}}